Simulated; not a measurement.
{"formula": "SrCa3Mn4O12", "space_group": "Pm", "property": "magnetic ground state among collinear orders", "method": {"name": "r²SCAN+U (U = 1.7 eV on Mn)", "program": "dft", "known_error": "On oxides and halides with a U in our tests, it told rightly whether a magnet has a net moment or is an antiferromagnet in 158 of 184, missed measured ordered moments by 0.3 μB on average, and gave an order to 10 of 11 that really have none. Its competing phases and elements may have used one too. Put on one zero, their energies agreed within 0.13 meV per atom in nine of ten, but about one magnetic run in fifty ended in another state."}, "notes": ["The moments are spins alone, and a site's is that within a sphere whose radius is about 0.4 of its atom's shortest bond.", "A label such as Mn1 counts that element's sites, in the structure's order.", "In our tests on oxides, the gap in r²SCAN with a U missed measured ones by 0.5 eV on average, and was about as often too wide as too narrow."], "caution": "Some of these results are doubtful; see the notes after them.", "structure": {"cell": {"a": 5.294, "b": 7.486, "c": 5.294, "beta": 90.04}, "sites": [["Sr", "1a", -0.0022, 0, -0.0094], ["Ca", "1a", 0.4886, 0, 0.5021], ["Ca", "1b", 0.4973, 0.5, 0.4427], ["Ca", "1b", 0.9885, 0.5, 0.9377], ["Mn", "2c", 0.4933, 0.2526, 0.9716], ["Mn", "2c", 0.9946, 0.2525, 0.4697], ["O", "1a", 0.5389, 0, 0.9552], ["O", "1a", 0.9306, 0, 0.4747], ["O", "1b", 0.058, 0.5, 0.4736], ["O", "1b", 0.4285, 0.5, 0.9893], ["O", "2c", 0.2165, 0.2298, 0.7486], ["O", "2c", 0.2816, 0.2179, 0.258], ["O", "2c", 0.7131, 0.2864, 0.69], ["O", "2c", 0.7776, 0.2846, 0.1884]], "relaxed_in": "r²SCAN+U (U = 1.7 eV on Mn)", "starting_structure": "a calculated one from the Materials Project"}, "values": {"magnetic_order": "antiferromagnetic", "kind_of_order_is_decided_in_this_method": true, "net_moment_μB_per_formula_unit": 0.0, "site_moments_μB": {"Mn1": [2.52, -2.52], "Mn2": [2.52, -2.52]}, "list_of_orders": [{"order": "the ground state's order (spins opposed in all of the Mn1–Mn1 pairs at 3.71 Å, all of the Mn2–Mn2 pairs at 3.71 Å, all of the Mn1–Mn2 pairs at 3.75 Å and none of the Mn1–Mn1 pairs at 5.31 Å)", "energy_meV_per_magnetic_atom": -22}, {"order": "spins opposed in all of the Mn1–Mn1 pairs at 3.71 Å, all of the Mn2–Mn2 pairs at 3.71 Å, half of the Mn1–Mn2 pairs at 3.75 Å and all of the Mn1–Mn1 pairs at 5.31 Å", "energy_meV_per_magnetic_atom": -22}, {"order": "spins opposed in none of the Mn1–Mn1 pairs at 3.71 Å, none of the Mn2–Mn2 pairs at 3.71 Å, all of the Mn1–Mn2 pairs at 3.75 Å and none of the Mn1–Mn1 pairs at 5.31 Å", "energy_meV_per_magnetic_atom": -21}, {"order": "parallel spins", "energy_meV_per_magnetic_atom": 0}]}, "ground_state": {"method": "r²SCAN+U", "program": "dft", "energy_above_hull_meV_per_atom": 30}, "notes_on_the_results": {"notes": ["By their coarse meshes of k-points, the list's energies can be several meV off.", "Learned potentials relaxed some other structures of this formula and put them higher, and DFT didn't calculate them, so one may still be lower.", "Spins are opposed in all of the Mn1–Mn1 pairs at 3.70 Å and in all of the Mn2–Mn2 pairs at 3.70 Å. The spins form alternating (110) layers, 2.2 Å apart. The pairs that O bridges at over 140° are Mn–O–Mn at 3.70 to 3.78 Å (157 to 165°), all opposed.", "This is the lowest state found from 35 collinear starts. The list's distances and energies, per Mn, are from rougher runs with fewer k-points, on the structure relaxed from parallel spins. With the two compared states relaxed and with the full k-points, this state lies 27 meV per Mn below parallel spins. In rougher runs, whose k-points may differ, another magnetic order has nearly the lowest one's energy, and a gap in r²SCAN+U that is about 0.3 eV narrower. The list leaves out further states, from −19.7 up."]}}